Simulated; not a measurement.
{"formula": "ZnCoTeO6", "space_group": "P-31c", "property": "refractive index and optical absorption", "method": {"name": "r²SCAN+U by independent particles, moved to HSE06's gap, without excitons, local fields, phonons or spin–orbit coupling", "program": "dft", "known_error": "We have no test on magnets, and in our tests on 54 other crystals with direct gaps over 1.2 eV, it missed the refractive index measured below the gap by 3% on average."}, "notes": ["In a magnet one shift for all transitions is crude, and those within an ion's own shell, which colour many such crystals, are missing. If p, d or f levels of Te form a band edge, spin–orbit coupling mixes them, which can brighten a weak or forbidden transition, though not one that parity forbids, and can shrink the spread between polarisations.", "The onsets share the error of HSE06's gap. In our tests on 44 magnetic insulators of 3d metals, HSE06 missed the measured gap, mostly an edge of absorption, by 0.7 eV on average, and was usually too wide.", "The remaining notes are on the crystal's structure and ground state.", "In our tests on oxides, the gap in r²SCAN with a U missed measured ones by 0.5 eV on average, and was about as often too wide as too narrow.", "r²SCAN+U can choose the wrong magnetic order, or give one to a crystal that really has none."], "caution": "Some of these results are doubtful; see the notes after them.", "structure": {"cell": {"a": 4.941, "c": 8.939}, "sites": [["Zn", "2b", 0, 0, 0], ["Co", "2c", "1/3", "2/3", 0.25], ["Te", "2d", "2/3", "1/3", 0.25], ["O", "12i", 0.0088, 0.3588, 0.135]], "relaxed_in": "r²SCAN+U (U = 2.3 eV on Co)", "starting_structure": "a calculated one from the Alexandria database"}, "values": {"refractive_index_at_long_wavelengths": 2.36, "electronic_permittivity": 5.59, "refractive_index_at_589_nm": 2.57, "refractive_index_at_589_nm_by_polarisation": {"across c": 2.66, "along c": 2.36}, "birefringence_at_long_wavelengths": 0.239, "birefringence_at_589_nm": 0.307, "abbe_number": null, "onset_of_direct_absorption_at_1_per_μm_eV": 2.63, "onset_above_band_gap_eV": 0.02, "onset_of_direct_absorption_at_10_per_μm_eV": 2.84, "direct_absorption_at_589_nm_per_μm": 0, "efficiency_of_an_ideal_solar_cell_0.5_μm_thick_by_direct_absorption_percent": 10.0}, "ground_state": {"method": "r²SCAN+U", "program": "dft", "energy_above_hull_meV_per_atom": 60, "magnetic_order": "antiferromagnetic"}, "notes_on_the_results": {"notes": ["Every transition is moved up by 1.18 eV, which makes the least direct gap 2.61 eV, as in HSE06. That is also its band gap.", "The transition across r²SCAN+U's least direct gap is weak: its Kane energy 2|p|²/m is 0.09 eV, as a mean over polarisations (0.08 across c and 0.12 along c). The first transition at that point whose mean Kane energy is 1 eV or more lies 2.21 eV higher.", "Some polarisation reaches 1 per μm at 2.61 eV, and at 2.75 eV all of them do, a spread of 0.14 eV. By axis, it is first reached at 2.64 eV across c and 2.62 eV along c.", "Up to 10 eV, the mean ε₂, smoothed, has peaks of 5.7 at 4.1 eV and 5.0 at 6.1 eV.", "The mean index rises by 0.2714 from 656 to 486 nm, for an Abbe number of 5.8, which doesn't count, since the crystal absorbs at or near those wavelengths.", "Sunlight (AM1.5G) offers 4.9 mA/cm² above the band gap of 2.61 eV, of which a film 500 nm thick on a mirror, with no reflection at its front, absorbs 4.7. With only the radiative loss of a perfect absorber with that gap, a film's efficiency would be 10.0%.", "The order of its spins splits polarisations that the given structure makes alike, so the spread of the onsets is unsure, and the birefringence may owe something to that order."]}, "run_times": {"this_property": ["HSE06 single point with band energies (36 atoms, 24 k-points, bands at 5 k-points, spin-polarised): 3.8 min on 16 vCPUs (AMD EPYC).", "r²SCAN+U single point with independent-particle optics, 2 runs (36 atoms, 160 k-points, spin-polarised): 3.4 min (1 k-point for the optics, 64 empty bands) and 98 min (110 empty bands) on 16 vCPUs (AMD EPYC).", "Together these used 28 vCPU-hours."]}}